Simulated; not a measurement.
{"compound": "Ni(C12H28NP2Se2)2", "formula": "C24H56N2NiP4Se4", "g_per_mol": 871.2, "ligands_with_charges_guessed_from_their_bond_lengths": {"C12H28NP2Se2": "CC(C)P(=[Se])(N=P([Se-])(C(C)C)C(C)C)C(C)C, bound by 2 Se"}, "crystal": "The start is a measured structure (at 100 K, Panneerselvam et al., 2008, doi:10.1039/b802012d; COD 7004008). As it's used here, it's in P-1 and is made of molecules, with 2 C24H56N2NiP4Se4 in a primitive cell.", "method": "Plane-wave PAW DFT in VASP 6.6.1, at 520 eV, without spin–orbit coupling. rev-vdW-DF2 relaxed the crystal, with its cell and in its starting symmetry unless a mode at Γ proved clearly unstable, and the free molecule. r²SCAN-D4, r²SCAN+rVV10 and, in all but the dearest crystals, PBE0-D4 are single points on those structures. The compound is taken to stay this crystal and to evaporate whole: melting, other crystal forms, the loss of a ligand and decomposition weren't calculated, so a value doesn't show that it can be sublimed. Each molecule is in a cube that keeps it over 9 Å from its images, with a dipole correction. The crystal's k-mesh is 2×2×1 for its energies, in a primitive cell of 9.2×12.9×16.3 Å, and repeats over at least 10.5 Å for its relaxation. PBE0's exact exchange is cut off at 7 Å in both phases. No larger or smaller molecule was tried in the vapour. Its vibrations weren't calculated, so it has no vapour pressure, and the crystal's stability is untested.", "known_errors": ["In a check against measurements, rev-vdW-DF2 met our marks for enthalpies and temperatures, but missed our mark for changes between like compounds. They're mostly halides, carbonyls, cyclopentadienyls and β-diketonates, with no amide or alkoxide. Some vibrations, single points and gases' shapes were redone after its first scores.", "On 69 measured crystals the enthalpy's mean error was 13% in rev-vdW-DF2, 13% in r²SCAN-D4, 19% in r²SCAN+rVV10 and 11% in PBE0-D4, with biases of +8%, +3%, +17% and +3%. Part of that is the measurements', as two of one compound differ by 13% on average, in the 39 that have several. In rev-vdW-DF2 the change between 92 like pairs was off by 14 kJ/mol (81% of its mean size), with the right sign in 40 of the 53 changes of 10 kJ/mol or more.", "On 29, the kelvins at which a measured pressure is reached were off by 8%, 12%, 8% and 12%, in that order of methods, and the pressures by a mean 1.0, 1.6, 1.0 and 1.7 powers of ten. For the 16 metal-organics, hypothetical packings included, log10 of the calculated pressure over the measured one averaged +1.2, +1.9, +0.1 and +2.4, and 9 M(acac)3's entropies of sublimation were 12 to 20% too high, which r²SCAN+rVV10's high enthalpies offset.", "Hypothetical packings were off by 24% in 25 enthalpies and 15% in 6 temperatures, in rev-vdW-DF2. The worst temperature, ZrBr4's, was off by -44%.", "A second DFT program, our DFT code, repeated 44 early crystals' static energies on the same structures. It differed by a mean 1.5% in r²SCAN+rVV10, but was always lower in rev-vdW-DF2: by 4 to 7% for compounds with carbon, and by up to 18% for halides.", "In small crystals, 680 eV (six tested) or finer grids (five) moved the static energies by 0.6% at most. Another 3 Å on the least vacuum and the mesh's least repeat (eleven) moved them by up to 0.3%, or 2% in SbI3. A larger cell for the vibrations moved six crystals' entropies by up to 1.6%, and their lowest optical modes by up to 7%, but in 39 whose first cell had forces of over 0.04 eV/Å it moved the entropy by up to 6%, and in 17 of those a low mode by 10 to 58%. ", "For a random 30 early molecules of over 35 atoms, a longer search of the gas's shapes, from another seed, gained at most 0.6 kJ/mol (0.3% of the static energy). "], "spin": {"net_unpaired_electrons": "2", "about": "The lowest that was found in r²SCAN, for the molecule in its starting shape. It's held in both phases, with the crystal's molecules parallel.", "others_in_kJ_per_mol_above_it": {"0": 100}}, "sublimation": [{"change": "Ni(C12H28NP2Se2)2, crystal → Ni(C12H28NP2Se2)2, gas", "static_energy_kJ_per_mol": {"rev-vdW-DF2": 220.1, "r²SCAN-D4": 193.6, "r²SCAN+rVV10": 220.0, "PBE0-D4": 190.6, "range": "29.5 kJ/mol, 14% of their mean size"}, "enthalpy_at_298_K_kJ_per_mol_guessed_as_2RT_less": {"rev-vdW-DF2": 215.1, "r²SCAN-D4": 188.7, "r²SCAN+rVV10": 215.0, "PBE0-D4": 185.7, "range": "29.4 kJ/mol, 15% of their mean size"}}], "parts_of_the_first_static_energy_kJ_per_mol": {"parting_the_rigid_molecules_in_rev-vdW-DF2": 227.0, "their_relaxing_in_the_gas_in_rev-vdW-DF2": -6.9, "the_D4_term_of_r²SCAN-D4": 132.1, "the_D4_term_of_PBE0-D4": 206.9}, "in_rev-vdW-DF2": {"mean_bonds_Å": {"measured": {"Ni–Se": 2.404}, "relaxed_crystal": {"Ni–Se": 2.376}, "gas": {"Ni–Se": 2.371}}, "crystal": {"density_g_per_cm3": 1.642, "short_contacts_between_molecules_Å": {"C···C": 3.22, "C···H": 2.74, "H···H": 2.19}, "space_group": "P-1", "hall_symbol": "-P 1", "cell_Å_and_degrees": [9.183, 12.91, 16.254, 79.243, 79.095, 69.981], "fractional_sites": "Se 0.4167 0.8741 0.1842; Se 0.6236 0.9847 0.3214; Se 0.6414 0.6632 0.3517; Se 0.8458 0.7923 0.1476; Ni 0.6328 0.8294 0.2600; P 0.2968 0.0569 0.1754; P 0.3754 0.0924 0.3350; P 0.8189 0.5216 0.2922; P 0.0307 0.6453 0.1984; N 0.2811 0.1165 0.2564; N 0.9802 0.5390 0.2451; C 0.5648 0.1045 0.0871; C 0.3033 0.2474 0.0614; C 0.0867 0.0347 0.0786; C 0.9969 0.0463 0.2345; C 0.1161 0.1116 0.4613; C 0.2670 0.9194 0.4221; C 0.4566 0.2846 0.2801; C 0.4332 0.2231 0.4379; C 0.8267 0.3653 0.1920; C 0.6596 0.5652 0.1524; C 0.7339 0.3651 0.4213; C 0.9481 0.4368 0.4397; C 0.1101 0.5514 0.0497; C 0.2534 0.6834 0.0604; C 0.2721 0.5945 0.2963; C 0.0200 0.7418 0.3412; C 0.3935 0.1233 0.0801; C 0.0950 0.0844 0.1553; C 0.2772 0.0319 0.4325; C 0.3703 0.2293 0.3558; C 0.7205 0.4745 0.2242; C 0.8719 0.4045 0.3771; C 0.1799 0.5956 0.1085; C 0.1316 0.6902 0.2665; H 0.6207 0.1366 0.0262; H 0.6300 0.0157 0.1021; H 0.5748 0.1481 0.1369; H 0.2852 0.2906 0.1168; H 0.1887 0.2616 0.0420; H 0.3709 0.2856 0.0085; H 0.1492 0.0657 0.0197; H 0.9631 0.0565 0.0695; H 0.1343 0.9431 0.0889; H 0.8750 0.0678 0.2227; H 0.0413 0.9552 0.2509; H 0.9973 0.0852 0.2891; H 0.0363 0.1299 0.4138; H 0.1223 0.1907 0.4740; H 0.0645 0.0728 0.5207; H 0.2156 0.8832 0.4827; H 0.3828 0.8605 0.4035; H 0.1926 0.9284 0.3737; H 0.4478 0.3676 0.2924; H 0.4061 0.2944 0.2217; H 0.5815 0.2350 0.2698; H 0.5584 0.1737 0.4335; H 0.3713 0.1860 0.4941; H 0.4217 0.3074 0.4490; H 0.7665 0.3400 0.1503; H 0.8578 0.2967 0.2437; H 0.9361 0.3752 0.1553; H 0.7559 0.5883 0.1103; H 0.5778 0.6412 0.1767; H 0.5978 0.5352 0.1146; H 0.7705 0.3008 0.4751; H 0.6893 0.3289 0.3792; H 0.6364 0.4341 0.4468; H 0.8620 0.5037 0.4733; H 0.9922 0.3650 0.4871; H 0.0462 0.4661 0.4077; H 0.0194 0.6197 0.0187; H 0.0573 0.4885 0.0843; H 0.2022 0.5131 0.0003; H 0.3433 0.6478 0.0087; H 0.3101 0.7137 0.1005; H 0.1641 0.7556 0.0317; H 0.3343 0.6252 0.3333; H 0.3570 0.5592 0.2431; H 0.2342 0.5270 0.3364; H 0.0863 0.7657 0.3804; H 0.9644 0.6828 0.3808; H 0.9259 0.8166 0.3204; H 0.3898 0.0802 0.0280; H 0.0505 0.1762 0.1424; H 0.3549 0.0189 0.4805; H 0.2442 0.2779 0.3609; H 0.6192 0.4595 0.2674; H 0.9609 0.3380 0.3435; H 0.2696 0.5248 0.1389; H 0.1743 0.7553 0.2251"}, "gas": {"Ni(C12H28NP2Se2)2": {"search": "The learned potential OrbMol-v2 relaxed 40 shaken starts, with any groups turned, and no other isomer tried. DFT relaxed the shape that it has in the crystal's start, and the potential's lowest. They ended within 0.3 kJ/mol.", "ligand_atoms_at_bonding_distance": "Ni has 4 Se", "dipole_D_in_r²SCAN": 0.17, "structure_Å": "Se 1.368 1.569 0.805; Se 1.302 -1.941 -0.876; Se -1.380 -0.853 1.671; Se -1.290 1.195 -1.624; Ni -0.022 -0.145 -0.114; P 3.419 1.228 0.053; P 3.335 -1.729 -0.017; P -3.379 0.092 1.469; P -3.370 0.471 -1.467; N 3.997 -0.271 0.027; N -3.995 0.296 0.002; C 2.666 1.292 -2.639; C 5.036 2.008 -2.097; C 4.268 3.706 1.096; C 4.537 1.667 2.570; C 4.764 -2.598 2.223; C 2.408 -1.746 2.623; C 4.548 -2.256 -2.470; C 4.085 -4.263 -1.001; C -4.768 2.289 2.504; C -2.362 2.677 1.792; C -4.240 -1.123 3.866; C -4.678 -2.362 1.702; C -4.390 3.058 -1.663; C -4.111 1.800 -3.839; C -5.020 -1.534 -2.512; C -2.677 -2.216 -1.825; C 3.575 1.993 -1.627; C 4.559 2.202 1.136; C 3.336 -2.500 1.668; C 4.467 -2.780 -1.034; C -3.359 1.691 2.404; C -4.573 -0.991 2.376; C -4.446 1.691 -2.349; C -3.548 -1.108 -2.420; H 2.751 1.793 -3.618; H 1.612 1.322 -2.329; H 2.946 0.237 -2.768; H 5.455 0.990 -2.106; H 5.679 2.635 -1.461; H 5.091 2.406 -3.123; H 4.379 4.133 0.089; H 4.968 4.235 1.763; H 3.245 3.914 1.445; H 5.283 2.204 3.178; H 3.547 1.817 3.028; H 4.775 0.595 2.603; H 5.239 -1.606 2.261; H 5.407 -3.260 1.624; H 4.733 -2.999 3.248; H 2.418 -2.238 3.609; H 1.374 -1.732 2.254; H 2.729 -0.702 2.756; H 5.287 -2.843 -3.039; H 4.853 -1.201 -2.496; H 3.573 -2.348 -2.975; H 3.066 -4.412 -1.392; H 4.129 -4.690 0.012; H 4.779 -4.837 -1.636; H -4.719 3.267 3.010; H -5.459 1.652 3.075; H -5.200 2.447 1.504; H -2.627 2.928 0.754; H -1.342 2.266 1.786; H -2.356 3.608 2.382; H -4.973 -1.787 4.350; H -4.265 -0.158 4.393; H -3.240 -1.564 4.005; H -3.725 -2.908 1.777; H -5.459 -2.960 2.199; H -4.941 -2.267 0.640; H -3.381 3.492 -1.739; H -4.657 2.987 -0.600; H -5.099 3.747 -2.151; H -4.762 2.553 -4.311; H -4.254 0.851 -4.377; H -3.066 2.119 -3.981; H -5.093 -2.502 -3.032; H -5.635 -0.810 -3.066; H -5.456 -1.653 -1.508; H -2.795 -3.137 -2.419; H -2.958 -2.438 -0.785; H -1.613 -1.938 -1.832; H 3.214 3.028 -1.491; H 5.557 2.001 0.703; H 2.927 -3.514 1.509; H 5.452 -2.634 -0.552; H -3.000 1.412 3.411; H -5.538 -0.465 2.253; H -5.464 1.276 -2.221; H -3.165 -0.866 -3.428"}}}, "run_times": ["r²SCAN single point on a molecule, to choose its spin, in VASP, 2 runs (91 atoms): 163 to 231 s each on 32 vCPUs (AMD EPYC).", "rev-vdW-DF2 relaxation of a crystal and its cell in VASP (182 atoms): 4,057 s on 16 vCPUs (AMD EPYC).", "single points on a crystal, up to r²SCAN+rVV10, in VASP (182 atoms): 2,922 s on 16 vCPUs (AMD EPYC).", "single points on a crystal, up to PBE0, in VASP (182 atoms): 19,689 s on 32 vCPUs (Intel Xeon).", "rev-vdW-DF2 single point on a molecule in its crystal's shape, in VASP (91 atoms): 469 s on 32 vCPUs (AMD EPYC).", "a search of a molecule's shapes, with the learned potential OrbMol-v2 (91 atoms): 329 s on 8 vCPUs (Intel Xeon).", "rev-vdW-DF2 relaxation of a molecule in VASP, 2 runs (91 atoms): 2,287 to 3,318 s each on 32 vCPUs (AMD EPYC).", "single points on a molecule, up to r²SCAN+rVV10, in VASP (91 atoms): 1,676 s on 32 vCPUs (AMD EPYC).", "single points on a molecule, up to PBE0, in VASP (91 atoms): 9,168 s on 32 vCPUs (AMD EPYC)."]}